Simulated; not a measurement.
{"fragment": "CH2CH2I", "formula": "C2H4I", "covered_by": "C6H6*, 3 in the cell, or 1.7 a nm²", "abbreviations": {"C6H6": "benzene, C6H6"}, "face": "Mo(110)", "about": "Part of a network of reactions for the thermal atomic layer deposition of Mo on itself. The slab was cut from the crystal at rev-vdW-DF2's lattice (a = 3.149 Å), and is 6.7 Å thick, with its lowest 50% of atoms held. In rev-vdW-DF2's tests of this slab with Cl, CO and an adatom, a finer k-mesh than the energies' moved an energy of adsorption by up to 0.03 eV (1.5%), a wider cell (where the site was the same) by 0.02 eV (0.8%), and more held layers by 0.02 eV (0.9%), where the percentages are of those energies' mean size. ", "method": "Plane-wave PAW DFT in our DFT code. rev-vdW-DF2 made the structures and vibrations, from starts that learned potentials proposed, and r²SCAN+rVV10, optB88-vdW and RPBE are single points on those structures. optB88-vdW is close kin to rev-vdW-DF2, so their agreement shows little. RPBE has no dispersion, so it binds large fragments too weakly, to the slab and to each other. A star marks what is adsorbed. Energies are electronic, with no zero-point energy unless they say so. PET-MAD ran with D3 dispersion. The slab is Mo100, with its lowest 50 atoms held, in a cell of 1.75 nm² by 25 Å, with a dipole correction. Its k-mesh is 2×2 shifted for structures and 3×3 for energies, which are extrapolated from a Gaussian smearing of 0.2 eV. Each energy had a search for lower electronic states. rev-vdW-DF2's also tested for a magnet, and the other methods have spin only where it found one. In a bond or a structure the slab's atoms are marked (s) and the layer's (l), and z is from the slab's highest atom under the layer alone. Atoms count as bonded within 1.22 times the sum of their covalent radii plus 0.1 Å, and hollows of different stacking aren't told apart. The layer's copies are spectators, and whatever the equation names is added to them. Every structure has that same count, which stay whole on the slab but are arranged anew, and its energy is taken against the layer alone, as its own search arranged it, which needn't be the lowest way. What is added can squeeze the spectators into the rest of a small cell, which can cost more than on a wide face at this coverage. Only a metal atom that is added, bare or in a complex, may bond to spectators, and not if one of its ligands is their like. Any other bond to one counts as another species, and so as another step. Whether such a layer would form, or last at a process's temperature, isn't tested here.", "the_layer_alone_in_rev-vdW-DF2": {"copies_by_their_bonds": {"C to 1 Mo (×3); C to 2 Mo (×2); C to 3 Mo": 3}}, "known_errors": ["Against 9 binding energies of H, O and small molecules on Ru, Rh and Ir, derived from measurements, the mean absolute error was 0.33 eV (29% of the mean size) in rev-vdW-DF2, 0.49 (43%) in r²SCAN+rVV10, 0.33 (29%) in optB88-vdW and 0.29 (25%) in RPBE. In rev-vdW-DF2, all of them were too strong. RPBE's error is mostly that of NH₃ and two alkanes, which it binds too weakly or not at all. In rev-vdW-DF2, 7 differences between them of over 0.2 eV (0.61 on average) were 25% off, and 100% had the right sign. So rev-vdW-DF2 missed our pass mark (0.2 eV and 25%, with differences under 50% off and 85% right in sign). Trends between faces are barely tested. No measured case had a halogen, a precursor or a large ligand, or was on Mo or a compound.", "That check is of clean faces. Among spectators only two values were checked, water's binding among O on Ru and CO's barrier to burning among O on Rh (with 0.44 of a layer, against the measured 0.5), and the mean absolute error was 0.18 eV (20% of the mean size) in rev-vdW-DF2, 0.33 (37%) in r²SCAN+rVV10, 0.18 (21%) in optB88-vdW and 0.27 (30%) in RPBE. These are too few for a pass.", "A lower arrangement may exist. A fragment that is no step's reactant has seldom had such a start.", "Of 161 random states and tops on covered faces, a search twice as long from another seed found one lower by over 0.1 eV for 29 (18%), by 1.12 eV at most, and only a higher one for 25. It found one for 1 of the 2 that had none.", "In 14 random cases with no spin in the narrower cells, VASP's r²SCAN+rVV10 gave the saddles' heights over their two ends within 0.008 eV of this program's on average (1.0% of their mean size), and 0.04 eV at worst."], "search": "The learned potential PET-MAD relaxed 73 starts, and then 32 changes to the lowest. Some were set aside, as it broke up (25 starts); it bonded to a spectator (7 starts). Another learned potential relaxed the lowest again. DFT relaxed 4 of the proposed structures.", "run_times": ["a search for a fragment's layers with the learned potential PET-MAD (172 atoms): 2,164 s on 16 vCPUs (Intel Xeon).", "anneals by molecular dynamics, and relaxations with a learned potential, and not DFT (136 atoms): 90 s on one shared H100.", "relaxations with a learned potential, and not DFT, 2 runs (136 to 143 atoms): 2 s each on one shared H100.", "rev-vdW-DF2 relaxation of a slab in our DFT code, 8 runs (136 to 143 atoms): 226 to 773 s each on 16 vCPUs (AMD EPYC, Intel Xeon).", "rev-vdW-DF2 single point on a slab in our DFT code, with a search for lower electronic states, 2 runs (136 atoms): 68 to 576 s each on 16 vCPUs (AMD EPYC).", "a search for a fragment's poses with the learned potential PET-MAD (107 atoms): 635 s on 16 vCPUs (AMD EPYC).", "a search for a fragment's poses among spectators with the learned potential PET-MAD (143 atoms): 651 s on 16 vCPUs (AMD EPYC).", "r²SCAN+rVV10 single point on a slab in our DFT code, with a search for lower electronic states (136 atoms): 278 s on 16 vCPUs (AMD EPYC).", "optB88-vdW single point on a slab in our DFT code, with a search for lower electronic states (136 atoms): 112 s on 16 vCPUs (AMD EPYC).", "RPBE single point on a slab in our DFT code, with a search for lower electronic states (136 atoms): 104 s on 16 vCPUs (AMD EPYC)."]}